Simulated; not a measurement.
{"formula": "LaAu2ZnGa2", "space_group": "P-3m1", "property": "optical response and colour of a metal", "method": {"name": "r²SCAN", "program": "dft", "known_error": "In our tests on 21 metals, its reflectance near 633 nm missed the measured one by 4 percentage points in the median, but by 19 to 28 in copper, TiN and AuAl₂, and in an earlier test by 38 in VN."}, "notes": ["The spectrum is that of independent particles, without local fields or spin–orbit coupling. The free electrons' damping isn't calculated, but taken as 0.1 eV. The transitions between bands are smeared by 0.1 eV, and their lifetimes, which would smooth peaks and dips, are left out.", "A reflectance is a flat surface's at normal incidence, and the colour is that of its mirror reflection in daylight. They and ε are means over polarisations. The film is free-standing and has that mean ε, and the sunlight is AM1.5G. The sphere is far smaller than the wavelength, and a value for a range is a mean over photon energy. The dip is the lowest clear local minimum from 390 to 750 nm, and its place is only rough.", "r²SCAN puts the filled d bands of Au too high, so any transitions from them begin too low, in a true metal by some tenths of an eV. r²SCAN misplaces the f levels of La, so the transitions from or to them are unreliable.", "The lowest plasmon is taken as the first energy at which ε₁ rises through zero with an ε₂ under 2, or under 5 if that zero is sharp. The strongest peak of energy loss can lie far higher. Over 8 eV ε₁ often grazes zero, so the plasmon can be many eV wide, and another zero could have counted. Its energy hasn't been tested against measurement."], "structure": {"cell": {"a": 4.396, "c": 7.18}, "sites": [["La", "1a", 0, 0, 0], ["Au", "2d", "1/3", "2/3", 0.3273], ["Zn", "1b", 0, 0, 0.5], ["Ga", "2d", "1/3", "2/3", 0.7229]], "relaxed_in": "r²SCAN", "starting_structure": "a calculated one from the Alexandria database"}, "values": {"unscreened_plasma_energy_of_free_electrons_eV": 5.04, "least_unscreened_plasma_energy_over_polarisations_eV": 3.94, "polarisation_of_plasmon_and_onset": "across c", "lowest_plasmon_eV": 12.71, "interband_onset_eV": null, "reflectance_percent": {"450 nm": 49, "550 nm": 51, "633 nm": 53, "650 nm": 53}, "permittivity_at_633_nm": {"ε1": -1.4, "ε2": 17}, "dip_in_reflectance": {"wavelength_nm": 470, "reflectance_percent": 48}, "interband_ε2": {"0.5 eV": 42, "0.75 eV": 52, "1 eV": 39, "1.25 eV": 26, "1.5 eV": 19, "2 eV": 17, "3 eV": 16, "5 eV": 7.2}, "plasmonic_quality_−ε1/ε2_at_633_nm": 0.08, "colour_CIELAB": {"L*": 77, "a*": 2, "b*": 2, "C*": 3}, "sunlight_absorbed_by_an_opaque_piece_percent": 39, "daylight_through_a_10_nm_film_percent": 28, "width_of_hyperbolic_range_eV": 0.0, "absorption_of_a_small_sphere_in_water_um2_per_um3": {"400 to 700 nm": 16, "700 to 1350 nm": 5.4}, "mean_interband_ε2_from_800_to_2500_nm": 36}, "ground_state": {"method": "r²SCAN", "program": "dft", "energy_above_hull_meV_per_atom": 92, "magnetic_order": "none"}, "notes_on_the_results": {"notes": ["The free electrons' plasma energy is 5.04 eV (5.5 across c and 3.9 along c). The plasmon is given for light polarised across c, where the crystal conducts best. That polarisation's ε₁ first rises through zero at 2.44 eV, but with an ε₂ of 15 that is too damped to count as a plasmon. The lowest zero that is sharp, or has little loss, is the plasmon at 12.71 eV.", "Up to 8 eV, the mean ε₂ of the transitions between bands has a local peak of 53 at 0.7 eV. For light polarised across c, the ε₂ of the transitions between bands is already over 1 at 0.3 eV, the lowest energy that is looked at, so no onset is given. A clear window, in which it stays under 1 just above the plasmon, is looked for only where the plasmon lies under 5 eV.", "At 633 nm, by axis, ε is −2.2 + 15i across c and 0.24 + 20i along c.", "The absorption of a small sphere of it in water has no strong, clear peak between 0.5 and 5 eV, but rises to 73 μm² per μm³ by 5 eV. The sphere's plasmon needs ε₁ near −3.5 and a small ε₂.", "From 1.02 eV to 1.97 eV, ε₁ is negative for one polarisation and positive for another, and that is the widest of several such stretches. But to count as hyperbolic it has to be larger in size than ε₂ in both, and no such range is 0.05 eV wide. Within that stretch it comes nearest at 1.36 eV, where ε is −23 + 22i across c and 5.7 + 23i along c."]}, "run_times": {"this_property": ["r²SCAN single point with independent-particle optics (6 atoms, 600 k-points, 93 bands, k·p interpolation between the k-points): 46 s on 4 vCPUs (AMD EPYC)."]}}